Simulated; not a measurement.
{"formula": "KGa2UCl8", "space_group": "P2/m", "property": "effective masses", "method": {"name": "r²SCAN+rVV10 without spin–orbit coupling or phonons, as the bare bands' conductivity masses, averaged over each edge's carriers at 300 K", "program": "The DFT code and BoltzTraP2 26.3.1"}, "notes": ["A carrier's mass is the harmonic mean over directions.", "The distance to the next band is the least at one k-point, among the states within 0.1 eV of the edge.", "The moments are held in their order, which a real crystal may have lost at 300 K. Another order, even of nearly the same energy, can halve or double a heavy mass.", "Values are capped at 50 mₑ. A heavier mass is only rough, and the interpolation's noise can make it far too light.", "In reality an actinide's 5f bands are much changed by spin–orbit coupling and by correlation, which are left out, so the figures for any edge that is made of them are only a rough guide.", "The remaining notes are on the crystal's structure and ground state.", "A partly filled 5f shell has several states in r²SCAN, and a calculation can end in one that is up to 0.1 eV per atom above the lowest, with another gap and another ranking of the magnetic orders. In our tests against measurement, r²SCAN bound uranium's fluorides and chlorides too strongly, by 0.06 to 0.24 eV per atom, and most at its highest valences.", "The ground state's moments on uranium are the spins alone, without the orbital moments that spin–orbit coupling brings. The real moments on uranium, and their order, may be quite different, or they may vanish.", "r²SCAN puts the filled 5f levels of uranium too high and the empty ones too low, so the real gap may be much wider than r²SCAN's, as it was by 1.5 to 2 eV in our tests of three dioxides.", "With spin–orbit coupling a gap in r²SCAN+rVV10 is usually too narrow, so it needn't be nearer the real one than the gap without.", "r²SCAN+rVV10 can choose the wrong magnetic order, or give one to a crystal that really has none."], "caution": "Some of these results are doubtful; see the notes after them.", "values": {"electron_mass_mₑ": "over 50", "electron_masses_by_direction_mₑ": {"along b": "over 50", "at 12° from [10−1]": "over 50", "at 18° from [101]": "over 50"}, "electron_mass_within_layers_mₑ": "over 50", "electron_density_of_states_mass_mₑ": 21, "effective_density_of_conduction_states_at_300_K_per_cm3": 2.5e+21, "distance_to_the_next_conduction_band_of_its_spin_eV": 0.0, "hole_mass_mₑ": 4.6, "hole_masses_by_direction_mₑ": {"along a": 2.9, "along b": 3.3, "normal to the ab plane": "over 50"}, "hole_mass_within_layers_mₑ": 4.2, "hole_density_of_states_mass_mₑ": 4.9, "effective_density_of_valence_states_at_300_K_per_cm3": 2.8e+20, "distance_to_the_next_valence_band_of_its_spin_eV": 0.0}, "structure": {"cell": {"a": 6.94, "b": 8.833, "c": 6.256, "beta": 95.21}, "sites": [["K", "1a", 0, 0, 0], ["Ga", "2l", 0.5, 0.2176, 0.5], ["U", "1b", 0, 0.5, 0], ["Cl", "2m", 0.2542, 0, 0.4256], ["Cl", "2n", 0.1967, 0.5, 0.3548], ["Cl", "4o", 0.2255, 0.2939, 0.8805]], "relaxed_in": "r²SCAN+rVV10", "starting_structure": "a calculated one from the Alexandria database"}, "ground_state": {"method": "r²SCAN+rVV10", "program": "dft", "energy_above_hull_meV_per_atom": 213, "magnetic_order": "antiferromagnetic", "kind_of_order_is_decided_in_this_method": false}, "notes_on_the_results": {"notes": ["Electrons: 68 mₑ along b, 360 at 12° from [10−1] and 1400 at 18° from [101], with a harmonic mean of 170. Within the layers the mass runs from 68 mₑ along b to 1100 along [101], with a harmonic mean of 130. Their density-of-states mass, with all bands and valleys, is 21.3 mₑ. At the edge's own wavevector, the next band of its spin lies 0.05 eV higher. Among the states within 0.1 eV of the edge, that vertical distance falls to zero.", "Holes: 2.94 mₑ along a, 3.33 along b and 99 normal to the ab plane, with a harmonic mean of 4.61. Within the layers the mass runs from 3.33 mₑ along b to 5.74 along [101], with a harmonic mean of 4.22. Their density-of-states mass, with all bands and valleys, is 4.95 mₑ. At the edge's own wavevector, the next band of its spin lies 0.03 eV lower. Among the states within 0.1 eV of the edge, that vertical distance falls to zero.", "The gap of these bands, 0.90 eV, is well under HSE06's, 1.58, so their edges may be other states than the real ones, or have other shapes.", "The magnetic cell is twice as large as the crystal's primitive cell. That folds the bands, so the next band can be the same one, brought from another wavevector.", "The remaining notes are on the crystal's structure and ground state.", "The crystal's relaxation moved far from the starting structure.", "The magnetic order is undecided, since the lowest states are too close to rank with confidence.", "The gap depends on the order: in r²SCAN+rVV10 and on the same k-points, another state, with a net moment of 1.0 μB per formula unit, has a gap that is 0.09 eV narrower."], "on_the_method": {"known_error": "We have no test on magnets or on bands as narrow as its electrons' and holes', whose masses depend strongly on the functional, and whose real carriers often hop as small polarons."}}, "run_times": {"this_property": ["r²SCAN+rVV10 single point with band energies, 4 runs (24 atoms, 60 k-points, spin-polarised): from 84 s (bands at 25 k-points) to 3.4 min (bands at 320 k-points) on 16 vCPUs (Intel Xeon), summing to 9.2 min.", "BoltzTraP2, band interpolation and Boltzmann transport (24 atoms, 26 bands, 110 irreducible k-points): 6 s on 4 vCPUs (AMD EPYC).", "Together these used 2.5 vCPU-hours."]}}